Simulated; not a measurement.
{"step": "CNC(CH3)NC* → CNC(CH2)NC* + H*", "face": "Rh(111)", "about": "Part of a network of reactions for the thermal atomic layer deposition of Rh on itself. The slab was cut from the crystal at rev-vdW-DF2's lattice (a = 3.811 Å), and is 6.6 Å thick, with its lowest 50% of atoms held. In rev-vdW-DF2's tests of this slab with Cl, CO and an adatom, a finer k-mesh than the energies' moved an energy of adsorption by up to 0.01 eV (0.6%), a wider cell (where the site was the same) by 0.04 eV (2.1%), and more held layers by 0.06 eV (3.0%), where the percentages are of those energies' mean size. The clean slab has no moment in rev-vdW-DF2, but r²SCAN+rVV10 has a magnetic state that is 3 meV an atom lower, which isn't used.", "method": "Plane-wave PAW DFT in our DFT code. rev-vdW-DF2 made the structures and vibrations, from starts that learned potentials proposed, and r²SCAN+rVV10, optB88-vdW and RPBE are single points on those structures. optB88-vdW is close kin to rev-vdW-DF2, so their agreement shows little, and RPBE has no dispersion, so it binds large fragments too weakly. A star marks what is adsorbed. Each fragment is alone in its cell on a clean face, where a film that grows is crowded and rough. Energies are electronic, with no zero-point energy unless they say so. The slab is Rh64, with its lowest 32 atoms held, in a cell of 1.01 nm² by 25 Å, with a dipole correction. Its k-mesh is 2×2 shifted for structures and 3×3 shifted for energies, which are extrapolated from a Gaussian smearing of 0.2 eV. Each energy had a search for lower electronic states. rev-vdW-DF2's also tested for a magnet, and the other methods have spin only where it found one. Wavenumbers are with the slab held still, so by the reduced mass the stretch of a bond to one of its atoms is too low, by up to about half where that atom is much the lighter. Reactants and products are each at their lowest found, and apart, from runs that aren't among those timed here. Atoms count as bonded within 1.22 times the sum of their covalent radii plus 0.1 Å, and hollows of different stacking aren't told apart.", "search": "The learned potential PET-MAD began 18 scans and 40 guesses with the bonds half made, and refined the lowest, which it also tried at 24 other places. Another learned potential climbed from 32 copies of the lowest tops. DFT tried 1 of the lowest paths, and a lower one may exist. Moves between sites and conformers are taken to be faster than the step. One calculator jumped between all these structures, which is the likely cause of any warning on its trajectory's energy.", "known_errors": ["Against 15 barriers of small molecules on Ru, Rh, Ir and NiAl, derived from measurements (three are those of functionals that match molecular beams, one of them RPBE), the mean absolute error was 0.41 eV (46% of the mean size) in rev-vdW-DF2, 0.50 (55%) in r²SCAN+rVV10, 0.35 (39%) in optB88-vdW and 0.16 (18%) in RPBE. On average rev-vdW-DF2 put the 7 from the gas 0.56 eV (77%) too low, the 5 splittings on the surface 0.29 eV (31%) too low and the 3 recombinations 0.28 eV (22%) too high. In rev-vdW-DF2, 29 differences between them of over 0.2 eV (0.87 on average) were 58% off, and 86% had the right sign. So rev-vdW-DF2 missed our pass mark (0.2 eV and 25%, with differences under 50% off and 85% right in sign). RPBE met it. Trends between faces are barely tested. No measured case had a halogen, a precursor or a large ligand, or was on Mo or a silicide.", "A random 162 steps were searched again on PET-MAD alone, about three times as hard and from another seed. In rev-vdW-DF2 its top was over 0.1 eV lower (about 14% of a typical barrier) in 24, and that much higher in 11. Only 10 of the lower ones were converged saddles that lead to the products, and those were at most 0.5 eV lower.", "As a test of the program alone, VASP made r²SCAN+rVV10 single points on the same structures for 1099 steps of smaller fragments without spin. Its barriers differed from our DFT code's by a mean 0.004 eV (0.6% of their mean size), and by at most 0.03."], "outcome": "The top is a saddle that was converged on DFT's forces, with a negative curvature along its mode. DFT relaxations from its two sides gave the structures before and after it. Those could stop at 0.05 eV/Å, so either may be a shelf and no true minimum.", "top_above_the_reactants_eV": {"rev-vdW-DF2": 1.54, "r²SCAN+rVV10": 1.51, "optB88-vdW": 1.58, "RPBE": 1.97, "range": "0.46 eV, 28% of their mean size (0.07 eV without RPBE)"}, "reaction_energy_eV": {"rev-vdW-DF2": 0.76, "r²SCAN+rVV10": 0.77, "optB88-vdW": 0.79, "RPBE": 0.88, "range": "0.12 eV, 15% of their mean size (0.03 eV without RPBE)", "signs": "agree"}, "rates": {"about": "By transition-state theory, at kT/h over the highest in free energy of the top and the two sides, with no tunnelling, diffusion or count of equivalent paths. Where two fragments meet, a constant is per site, and is to be multiplied by both coverages. The adsorbate's atoms vibrate harmonically on a rigid slab, with imaginary modes and those under 50 cm⁻¹ raised to that, which understates the entropy of what is loosely bound.", "°C": [200, 300, 400], "forward": {"rev-vdW-DF2_zero_point_change_to_the_top_eV": -0.19, "rev-vdW-DF2_prefactor_over_the_top_at_300_°C_per_s": "6.3e+11", "log10_rate_constant_per_s": {"rev-vdW-DF2": [-2.7, -0.1, 1.7], "r²SCAN+rVV10": [-2.4, 0.1, 1.9], "optB88-vdW": [-3.1, -0.4, 1.4], "RPBE": [-7.2, -3.9, -1.5], "range": [4.8, 4.0, 3.4], "range_without_RPBE": [0.7, 0.5, 0.5]}}, "backward": {"rev-vdW-DF2_zero_point_change_to_the_top_eV": -0.04, "rev-vdW-DF2_prefactor_over_the_top_at_300_°C_per_s": "1.8e+12", "log10_rate_constant_per_s": {"rev-vdW-DF2": [4.3, 5.7, 6.7], "r²SCAN+rVV10": [4.6, 6.0, 6.9], "optB88-vdW": [4.2, 5.6, 6.6], "RPBE": [1.0, 3.0, 4.4], "range": [3.6, 3.0, 2.5], "range_without_RPBE": [0.4, 0.4, 0.3]}}}, "in_rev-vdW-DF2": {"apart": {"CNC(CH3)NC*": "C to 3 Rh (×2)", "CNC(CH2)NC*": "C to 3 Rh (×2)", "H*": "H to 3 Rh"}, "along_the_path": {"before": {"eV_against_the_top_on_the_structures_mesh": -1.55, "parting_C4–H5_Å": 1.1, "bonded": "C to 3 Rh (×2)"}, "top": {"eV_against_the_top_on_the_structures_mesh": 0.0, "parting_C4–H5_Å": 1.83, "bonded": "C to 3 Rh (×2); N to 1 Rh (×2); H to 1 Rh"}, "after": {"eV_against_the_top_on_the_structures_mesh": -0.79, "parting_C4–H5_Å": 4.87, "bonded": "C to 3 Rh (×2); H to 3 Rh"}}, "at_the_top": {"bonds_to_the_slab_Å": {"C1–Rh(s)": [2.0, 2.01, 2.1], "N2–Rh(s)": [2.48], "H5–Rh(s)": [1.68], "N8–Rh(s)": [2.45], "C9–Rh(s)": [2.0, 2.01, 2.1]}, "own_bonds_Å": {"C1–N2": 1.29, "N2–C3": 1.39, "C3–C4": 1.38, "C4–H6": 1.09, "C4–H7": 1.09, "C3–N8": 1.39, "N8–C9": 1.29}, "bader_charge_e": -0.69, "bader_charges_e": {"C1": 0.34, "N2": -1.14, "C3": 0.8, "C4": -0.01, "H5": -0.03, "H6": 0.07, "H7": 0.07, "N8": -1.14, "C9": 0.34}, "work_function_eV": {"clean": 5.43, "with_it": 5.26}, "d_band_centre_of_the_bonded_atoms_when_clean_eV": -1.77, "largest_move_of_a_slab_atom_Å": 0.14, "wavenumbers_cm-1": "361i 129 147 171 279 289 382 403 448 461 483 560 585 621 652 702 766 849 918 1112 1162 1356 1368 1444 1509 3083 3190", "structure_Å": "C1 0.00 0.00 1.35; N2 -0.64 -0.51 2.35; C3 -0.49 -1.83 2.77; C4 -1.58 -2.45 3.35; H5 -2.27 -2.85 1.70; H6 -1.49 -3.49 3.67; H7 -2.42 -1.86 3.68; N8 0.56 -2.62 2.32; C9 1.34 -2.32 1.34; Rh(s) -1.44 -0.75 0.01; Rh(s) 1.38 -0.74 0.10; Rh(s) -0.01 1.60 0.14; Rh(s) -2.71 -3.11 0.10; Rh(s) -0.03 -3.17 0.01; Rh(s) 2.72 -3.11 0.13"}}, "run_times": ["a search for a fragment's poses with the learned potential PET-MAD (73 atoms): 440 s on 16 vCPUs (AMD EPYC).", "a search for a step's saddles with the learned potential PET-MAD (73 atoms): 1,882 s on 16 vCPUs (Intel Xeon).", "rev-vdW-DF2 search for a saddle and its ends in our DFT code, with the learned potential PET-MAD choosing the steps (73 atoms): 1,418 s on 16 vCPUs (Intel Xeon).", "rev-vdW-DF2 relaxation of a slab in our DFT code (64 atoms): 27 s on 16 vCPUs (AMD EPYC).", "rev-vdW-DF2 single point on a slab in our DFT code, with a search for lower electronic states, 3 runs (64 to 73 atoms): 18 to 475 s each on 16 vCPUs (AMD EPYC, Intel Xeon).", "r²SCAN+rVV10 single point on a slab in our DFT code, with a search for lower electronic states, 2 runs (64 to 73 atoms): 101 to 152 s each on 16 vCPUs (AMD EPYC).", "optB88-vdW single point on a slab in our DFT code, with a search for lower electronic states, 2 runs (64 to 73 atoms): 40 to 67 s each on 16 vCPUs (AMD EPYC).", "RPBE single point on a slab in our DFT code, with a search for lower electronic states, 2 runs (64 to 73 atoms): 29 to 100 s each on 16 vCPUs (AMD EPYC).", "searches for saddles and their ends with a learned potential, and not DFT (73 atoms): 7 s on one shared H100.", "rev-vdW-DF2 force constants of an adsorbate by finite differences in our DFT code, 2 runs (73 atoms): 508 to 591 s each on 16 vCPUs (Intel Xeon)."]}